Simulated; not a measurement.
{"formula": "Ca2RhSn2", "space_group": "C2/m", "property": "electric field gradients and quadrupole couplings", "method": {"name": "r²SCAN", "program": "dft", "known_error": "In our tests on 74 crystals, 83 quadrupole couplings of various elements lay typically 10% from the measured ones, and within 25% four times in five, though small ones can be far off."}, "notes": ["The gradients are for atoms at rest. Vzz is the tensor's principal value of largest size. A coupling is the size of eQVzz/h, for the isotope's tabulated quadrupole moment Q (Stone, IAEA, INDC(NDS)-0833, 2021). A site's number counts its element's sites in the structure's order.", "Spin–orbit coupling is left out, which can move the gradients at and beside Sn. In our tests it moved some heavy elements' by next to nothing, and Bi's in Bi₂Se₃ by over half."], "caution": "Some of these results are doubtful; see the notes after them.", "values": {"sites": {"Ca1": {"Vzz_1e21_V_per_m2": -1.52, "asymmetry": 0.31, "Vzz_axis": "towards a neighbouring Rh", "isotope": "43Ca", "quadrupole_coupling_size_MHz": 1.5, "highest_NQR_line_MHz": 0.317}, "Ca2": {"Vzz_1e21_V_per_m2": -0.63, "asymmetry": 0.64, "Vzz_axis": "at 20° to its shortest bond (to Sn)", "isotope": "43Ca", "quadrupole_coupling_size_MHz": 0.62, "highest_NQR_line_MHz": 0.127}, "Rh": {"Vzz_1e21_V_per_m2": 4.26, "asymmetry": 0.71}, "Sn1": {"Vzz_1e21_V_per_m2": -15.8, "asymmetry": 0.7}, "Sn2": {"Vzz_1e21_V_per_m2": 12.6, "asymmetry": 0.32}}}, "structure": {"cell": {"a": 11.154, "b": 4.612, "c": 11.119, "beta": 117.01}, "sites": [["Ca", "4i", 0.004, 0, 0.1696], ["Ca", "4i", 0.186, 0, 0.6126], ["Rh", "4i", 0.28, 0, 0.1533], ["Sn", "4i", 0.3369, 0, 0.9411], ["Sn", "4i", 0.4839, 0, 0.6234]], "relaxed_in": "r²SCAN", "starting_structure": "a calculated one from the Open Quantum Materials Database"}, "ground_state": {"method": "r²SCAN", "program": "dft", "energy_above_hull_meV_per_atom": 11, "magnetic_order": "none"}, "notes_on_the_results": {"notes": ["At Rh, Sn1 and Sn2, a coarser mesh of k-points may change the gradient by up to a quarter, or by 0.04 × 10²¹ V/m² where it is small."]}, "run_times": {"this_property": ["r²SCAN single point with electric field gradients, 2 runs (10 atoms): 30 s (882 k-points) and 40 s (1,620 k-points) on 16 vCPUs (AMD EPYC)."]}}